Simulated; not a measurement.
{"series": "Binding of NH₂OH, to give Fe(II) with n × hydroxylamine, at a net charge of +2", "what_changes": "the number of ligands, n", "about": "These values are gathered from the members' own records, and the series may have further members that aren't given here. A pair of members is compared in the methods that have both. The methods disagree on it if two put it in opposite orders, each by more than any stated margin, and it's otherwise too close to tell if one is within that margin. Signs are counted likewise. A percentage is null where the mean size is within the margin. Agreement between methods doesn't show that they're right.", "quantities": [{"quantity": "log₁₀ K of binding, with 12 outer waters", "methods_and_checks": ["Single points in def2-TZVPD and SMD water, with any CCSD(T) in a local approximation (DLPNO) and near its basis limit, on B3LYP-D4's structures and vibrations of the lowest forms that a learned potential proposed, at 25 °C. Any CCSD(T) has ωB97M-V's outer waters. All methods share their arrangements, which scatter by about 6 kJ/mol a solute, so small differences between members may be chance. Against 553 binding constants that were measured, or follow from measured constants, ωB97M-V's values with 12 outer waters were 2.5 powers of ten off on average (50% of their mean size), with a mean error of +1.8. The other methods' average misses were: PBE0-D3(BJ) 3.3, r²SCAN-D4 2.9, CCSD(T) 2.5 (on 131). Between like-charged cases that differ only in the ion or the ligand, the 2741 changes were off by 67% of their measured mean size, and 92% of the 1754 of a power of ten or more had the right sign. Within one oxidation state, the 2708 changes were off by 67% of their measured mean size, and 92% of the 1736 of a power of ten or more had the right sign. The check of ωB97M-V, whose marks were 2 powers of ten, 50% and 85%, was missed."], "members": [{"member": "n = 1", "note": "[Fe(H₂O)₆]²⁺ + NH₂OH ⇌ [Fe(NH₂OH)(H₂O)₅]²⁺ + H₂O.", "ωB97M-V": 4.9, "PBE0-D3(BJ)": 5.6, "r²SCAN-D4": 5.8}, {"member": "n = 2", "note": "[Fe(NH₂OH)(H₂O)₅]²⁺ + NH₂OH ⇌ [Fe(NH₂OH)₂(H₂O)₄]²⁺ + H₂O.", "ωB97M-V": 0.3, "PBE0-D3(BJ)": 2.2, "r²SCAN-D4": 1.4}], "agreement": {"margin": 0.5, "all methods": {"on_each_member's_sign": {"agree": 1, "disagree": 0, "too_close_to_tell": 1}, "on_each_pair's_order": {"agree": 1, "disagree": 0}}, "PBE0-D3(BJ) against ωB97M-V": {"on_each_member's_sign": {"agree": 1, "disagree": 0, "too_close_to_tell": 1}, "on_each_pair's_order": {"agree": 1, "disagree": 0}, "mean_difference": 1.3, "mean_absolute_difference_as_percent_of_the_mean_size": 50.0, "mean_absolute_difference_in_changes_between_members_as_percent_of_their_mean_size": 26.1}, "r²SCAN-D4 against ωB97M-V": {"on_each_member's_sign": {"agree": 1, "disagree": 0, "too_close_to_tell": 1}, "on_each_pair's_order": {"agree": 1, "disagree": 0}, "mean_difference": 1.0, "mean_absolute_difference_as_percent_of_the_mean_size": 38.5, "mean_absolute_difference_in_changes_between_members_as_percent_of_their_mean_size": 4.3}}}, {"quantity": "log₁₀ K of binding, with no outer waters", "methods_and_checks": ["Single points in def2-TZVPD and SMD water, with any CCSD(T) in a local approximation (DLPNO) and near its basis limit, on B3LYP-D4's structures and vibrations of the lowest forms that a learned potential proposed, at 25 °C. Each species' form was chosen by ωB97M-V, allowing for outer waters, and so needn't be its lowest without them, or in another method. Against 553 binding constants that were measured, or follow from measured constants, ωB97M-V's values with no outer waters were 9.3 powers of ten off on average (185% of their mean size), with a mean error of +9.3. The other methods' average misses were: PBE0-D3(BJ) 10.0, r²SCAN-D4 10.1, LC-ωPBE-D3(BJ) 10.4, CCSD(T) 9.1 (on 188). Between like-charged cases that differ only in the ion or the ligand, the 2741 changes were off by 121% of their measured mean size, and 93% of the 1754 of a power of ten or more had the right sign. Within one oxidation state, the 2708 changes were off by 120% of their measured mean size, and 93% of the 1736 of a power of ten or more had the right sign. The check of ωB97M-V, whose marks were 2 powers of ten, 50% and 85%, was missed."], "members": [{"member": "n = 1", "note": "[Fe(H₂O)₆]²⁺ + NH₂OH ⇌ [Fe(NH₂OH)(H₂O)₅]²⁺ + H₂O.", "ωB97M-V": 1.1, "PBE0-D3(BJ)": 2.0, "r²SCAN-D4": 2.5, "LC-ωPBE-D3(BJ)": 1.9}, {"member": "n = 2", "note": "[Fe(NH₂OH)(H₂O)₅]²⁺ + NH₂OH ⇌ [Fe(NH₂OH)₂(H₂O)₄]²⁺ + H₂O.", "ωB97M-V": 2.8, "PBE0-D3(BJ)": 3.6, "r²SCAN-D4": 3.4, "LC-ωPBE-D3(BJ)": 3.6}], "agreement": {"margin": 0.5, "all methods": {"on_each_member's_sign": {"agree": 2, "disagree": 0}, "on_each_pair's_order": {"agree": 1, "disagree": 0}}, "PBE0-D3(BJ) against ωB97M-V": {"on_each_member's_sign": {"agree": 2, "disagree": 0}, "on_each_pair's_order": {"agree": 1, "disagree": 0}, "mean_difference": 0.85, "mean_absolute_difference_as_percent_of_the_mean_size": 43.6, "mean_absolute_difference_in_changes_between_members_as_percent_of_their_mean_size": 5.9}, "r²SCAN-D4 against ωB97M-V": {"on_each_member's_sign": {"agree": 2, "disagree": 0}, "on_each_pair's_order": {"agree": 1, "disagree": 0}, "mean_difference": 1.0, "mean_absolute_difference_as_percent_of_the_mean_size": 51.3, "mean_absolute_difference_in_changes_between_members_as_percent_of_their_mean_size": 47.1}, "LC-ωPBE-D3(BJ) against ωB97M-V": {"on_each_member's_sign": {"agree": 2, "disagree": 0}, "on_each_pair's_order": {"agree": 1, "disagree": 0}, "mean_difference": 0.8, "mean_absolute_difference_as_percent_of_the_mean_size": 41.0, "mean_absolute_difference_in_changes_between_members_as_percent_of_their_mean_size": 0.0}}}, {"quantity": "the product's shortest bond from the centre to that ligand, in Å", "methods_and_checks": ["B3LYP-D4 in C-PCM water, with no outer waters. Each species' form was chosen by ωB97M-V, allowing for outer waters, and so needn't be its lowest without them, or in another method."], "members": [{"member": "n = 1", "note": "In [Fe(NH₂OH)(H₂O)₅]²⁺.", "B3LYP-D4": 2.026}, {"member": "n = 2", "note": "In [Fe(NH₂OH)₂(H₂O)₄]²⁺.", "B3LYP-D4": 2.066}]}]}